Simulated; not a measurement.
{"property": "adsorption energy", "adsorbate": "SiMe3(OEt)", "adsorbate_name": "ethoxytrimethylsilane", "adsorbate_formula": "C5H14OSi", "surface": "Mo(110), with half a layer of O in threefold hollows (2×1)", "series": ["Adsorption of trimethylsilyl compounds, Me3SiX, on Mo(110), with half a layer of O in threefold hollows (2×1), changing the group X", "Adsorption of SiMe3(OEt) on the metals, nitrides and oxides that meet in selective deposition, changing the surface"], "definition": "The energy of the slab with one adsorbate, less those of the relaxed clean slab and the free adsorbate, so that a negative one means binding. It has no zero-point, thermal or spin–orbit term.", "method": "Plane-wave PAW DFT, with a dipole correction and Gaussian smearing of 0.2 eV, extrapolated to none. r²SCAN+rVV10 relaxed the slabs at a cutoff of 570 eV with a Γ-centred 3×3 mesh. rev-vdW-DF2 and vdW-DF2 each relaxed the lowest structure and its references again, with no search of its own (so a looser form may be lower in it) and with the slab scaled to its own lattice, at 510 eV (570 for vdW-DF2). The free adsorbate is in a box, at Γ with 0.01 eV of smearing, relaxed from a conformer that the learned potential OrbMol chose. The DFT code's cutoffs are the middle of a smooth edge, and its single points have its search for lower electronic states. The slab's runs have no spin.", "slab": "The slab was cut from the bulk crystal, with 4 atomic layers. The lowest 2 are held at the bulk's places. Its cell has 64 Mo and 8 O, and one adsorbate on one side, which is 0.89 per nm².", "search": "The learned potential PET-MAD with D3 and another learned potential proposed poses from 240 starts and 48 further moves. DFT took a few steps in 12 trials, and went on to relax 6. The search was for the whole molecule, and didn't look for its reactions, whose products may lie much lower. Starts were put in contact, so a barrier may lie between the gas and a structure here.", "known_errors": "This sort of face wasn't checked against measurements. On others r²SCAN+rVV10 mostly bound small adsorbates too strongly, with mean errors of 23% for atoms, radicals and CO on bare metals, 31% for other molecules there and 41% on bare conducting compounds. Against the RPA on its own structures, on Cu, Ru, Mo and TiN, r²SCAN+rVV10 bound molecules more strongly by 0.42 eV on average (44%, in 38 cases), and atoms and radicals by 0.45 eV (12%, in 17). rev-vdW-DF2 did so by 21% and 13%. In 70 random cases, two searches that were at least as thorough as this one differed by over 0.05 eV in five (by up to 1.2 eV, or about 50%), and in a sixth only one of them found a minimum with the molecule whole. So a lower structure is missed in a few per cent or more. In 25 cases, 1.3 to 2 times the area moved the energy by 0.02 eV on average (1%), and 0.19 at most. On ten metallic faces two more held layers moved CO's and O's energies by 0.06 eV on average (2%), and by 0.13 at most.", "notes": ["The pattern of O is borrowed from W(110)."], "adsorption_energy_eV": {"r²SCAN+rVV10": -0.91, "rev-vdW-DF2": -0.73, "vdW-DF2": -0.65}, "agreement": "The 3 functionals agree on the sign. They span 0.26 eV, or 29% of r²SCAN+rVV10's value.", "lower_product_from_another_start": {"about": "So in r²SCAN+rVV10 the whole adsorbate is at best metastable. The barrier to this wasn't calculated and may be high, and other products may lie lower.", "binding": "It is split into C3H9Si (bonded to the surface's O) and C2H5O (bonded to the surface's Mo). Within the adsorbate 1 Si–O bond opened.", "energy_from_the_same_zero_eV": {"r²SCAN+rVV10": -2.11, "rev-vdW-DF2": -1.8, "vdW-DF2": -1.51}}, "log10_of_the_desorption_rate_per_s": {"about": "Only an estimate, which takes the binding energy for the barrier. Its prefactor of 1e16 per second is assumed, and could be off by two or three powers of ten. Each 0.1 eV of error in the energy is about another, and r²SCAN+rVV10 mostly binds too strongly, so the true rate is probably higher, and may lie outside the range. A reaction may come first.", "150 °C": {"r²SCAN+rVV10": 5, "range_over_the_functionals": [5, 8]}, "300 °C": {"r²SCAN+rVV10": 8, "range_over_the_functionals": [8, 10]}}, "in_r²SCAN+rVV10": {"geometry": {"about": "A bond here is a distance within 0.4 Å of the sum of two covalent radii, or 0.3 Å with H, and a partial one within about 0.7 Å.", "binding": "Its H is near enough to the surface's Mo for a long or partial bond.", "bonds_to_the_surface": {"adsorbate H (which had bonds to 1 C) to surface Mo (which had 1 O among its neighbours)": {"ang": [2.25], "bond_index_ICOBI": [0.04]}}, "height_of_its_lowest_O_over_the_outermost_O_ang": 1.49, "its_most_changed_bonds_free_and_adsorbed_ang": {"Si–O": [[1.654, 1.701]], "C–O": [[1.419, 1.435]], "Si–C": [[1.868, 1.856], [1.868, 1.859], [1.858, 1.867]]}, "largest_move_in_the_slab_but_for_H_ang": {"Mo": 0.05}, "shortest_distance_to_its_periodic_images_ang": 4.32}, "parts_of_the_energy_eV": {"straining_the_slab": 0.04, "straining_the_adsorbate": 0.17, "between_its_periodic_images_without_the_slab": 0.0, "joining_the_two_in_those_shapes": -1.12}, "rVV10's_term_within_the_whole_eV": -0.63, "bader_charges_e": {"net_on_the_adsorbate's_atoms": 0.02, "at_its_closest_bonds_before_and_after": {"adsorbate H (which had bonds to 1 C)": [-0.02, -0.07], "surface Mo (which had 1 O among its neighbours)": [0.37, 0.36]}}, "dipole_of_the_free_adsorbate_debye": 0.93, "work_function_clean_and_covered_eV": [5.17, 4.14], "d_band_centre_of_the_clean_site_from_the_fermi_level_eV": {"Mo": -0.37}, "other_relaxed_structures": [{"binding": "Its O is near enough to the surface's Mo for a long or partial bond.", "closest_bonds": ["adsorbate O (which had bonds to 1 C and 1 Si) to surface Mo (which had 1 O among its neighbours), 2.69 Å"], "energy_from_the_same_zero_eV": -0.91}, {"binding": "Its H is near enough to the surface's Mo for a long or partial bond.", "closest_bonds": ["adsorbate H (which had bonds to 1 C) to surface Mo (which had 1 O among its neighbours), 2.44 Å"], "energy_from_the_same_zero_eV": -0.86}], "structure": {"about": "In Å, from the slab's nearest atom, with z along the outward normal.", "cell_ang": [[10.891, 0.0, 0.0], [-3.63, 10.268, 0.0], [0.0, 0.0, 32.0]], "adsorbate": ["Si -0.23 -3.50 3.96", "C 0.69 -4.99 3.36", "H 0.90 -5.62 4.24", "H 0.10 -5.62 2.68", "H 1.64 -4.73 2.91", "C -1.91 -4.02 4.59", "H -2.51 -4.37 3.75", "H -2.45 -3.22 5.09", "H -1.80 -4.84 5.29", "C 0.83 -2.71 5.28", "H 1.79 -2.41 4.86", "H 0.38 -1.84 5.76", "H 1.03 -3.45 6.06", "C -1.68 -0.64 3.93", "C -0.51 -1.00 3.05", "O -0.41 -2.38 2.69", "H -2.61 -1.02 3.50", "H -1.57 -1.03 4.95", "H -1.75 0.45 4.00", "H -0.66 -0.45 2.10", "H 0.45 -0.65 3.45"], "nearest_atoms_of_the_slab": ["Mo 0.00 0.00 0.00", "O 3.24 -4.31 1.21", "O -1.31 -6.89 1.20", "O -3.13 -1.74 1.20", "O -2.23 -4.34 1.20", "O 1.44 0.83 1.20", "Mo -0.79 -5.26 0.07", "Mo -2.61 -0.12 0.07", "Mo -1.68 -2.69 0.12", "Mo 1.81 -5.15 0.02", "Mo 0.91 -2.60 0.07", "O 2.34 -1.74 1.22", "O -4.03 0.81 1.20", "Mo 0.13 -7.83 0.08", "Mo -0.91 2.55 0.02", "O 4.13 -6.88 1.21"]}}, "as_the_other_functionals_relaxed_it": {"rev-vdW-DF2": {"lattice_longer_by_percent": 0.1, "distance_from_its_H_to_Mo_ang": 2.29}, "vdW-DF2": {"lattice_longer_by_percent": 2.7, "binding": "No atom of it is within bonding distance of the surface, and it has no ordinary hydrogen bond.", "distance_from_its_H_to_Mo_ang": 2.73}}, "orbital_levels_from_the_vacuum_eV": {"about": "An empty level within 1.2 eV of the vacuum is left out.", "r²SCAN+rVV10": {"free_adsorbate": {"highest_filled": -6.39}}}, "runs_below": "They are those on the slab with its adsorbate, and any that ran out of memory. The references' had like inputs, and are left out with their warnings. The first steps were stopped after six on purpose, which the DFT code can call a failure.", "run_times": ["run in the DFT code that needed more memory, 13 runs: 29 to 559 s each on 8 vCPUs (AMD EPYC).", "relaxations with a learned potential, and not DFT (93 atoms): 57 s on one shared H100.", "search for poses with the learned potential PET-MAD-S 1.6.0 and D3 (93 atoms): 1,343 s on 16 vCPUs (AMD EPYC).", "r²SCAN+rVV10 first steps from several poses in the DFT code, 4 runs (93 atoms): 634 to 1,673 s each on 16 vCPUs (AMD EPYC).", "r²SCAN+rVV10 relaxation, 5 runs (93 atoms): 410 to 1,128 s each on 16 vCPUs (AMD EPYC).", "r²SCAN+rVV10 single point, 5 runs (93 atoms): 307 to 442 s each on 16 vCPUs (AMD EPYC).", "rev-vdW-DF2 relaxation, 2 runs (93 atoms): 615 to 1,653 s each on 8 vCPUs (AMD EPYC).", "rev-vdW-DF2 single point, 2 runs (93 atoms): 63 to 98 s each on 16 vCPUs (AMD EPYC).", "vdW-DF2 relaxation, 2 runs (93 atoms): 490 to 997 s each on 16 vCPUs (AMD EPYC, Intel Xeon).", "vdW-DF2 single point, 2 runs (93 atoms): 97 to 105 s each on 16 vCPUs (AMD EPYC)."]}